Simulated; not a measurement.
{"formula": "LiAl(PO4)F", "space_group": "P-1", "property": "orbital make-up of the electronic states", "method": {"name": "r²SCAN, with Löwdin's projections of the states", "program": "our DFT code", "known_error": "In our tests on 61 crystals, our DFT code and VASP agreed within 0.05 eV on a centre and 1 point on a share nine times in ten, but another choice of orbitals often changes a share by 10 to 60% of itself, and typically moves a centre by 0.1 eV, or by 0.3 for an early metal's d and 0.7 for a metal's p."}, "notes": ["Our DFT code projects the states on free atoms' orbitals, made orthogonal by Löwdin's method, and our own script averages over energy, so counts and shares are approximate.", "A shell's centre is the mean energy of the middle 80% of its filled states, over all its element's atoms, and its marks are the means around their 10% and 90% points. Its count includes its share of the bonds, so a formally empty shell has one too.", "What a shell has below the lowest energy that is counted, as in the 2s bands of N, O and F, is left out, so its count can be short.", "Energies are from the valence-band top, and states are counted down to −12 eV. A shell may have gaps between its marks, so its centre is a mean and needn't be a level. Weight in a distant band can pull a mark far out, and the centre too.", "The shares of the highest filled and the lowest empty state are means over any states that are degenerate with them. Those within 0.3 eV can differ, since a flatter band nearby can outweigh that state.", "The remaining notes are on the crystal's structure and ground state.", "The gap in r²SCAN is typically 20 to 30% too narrow, by our tests."], "caution": "Some of these results are doubtful; see the notes after them.", "structure": {"cell": {"a": 5.067, "b": 5.139, "c": 6.921, "alpha": 107.67, "beta": 107.46, "gamma": 98.44}, "sites": [["Li", "2i", 0.2734, 0.6238, 0.2593], ["Al", "1a", 0, 0, 0], ["Al", "1b", 0, 0, 0.5], ["P", "2i", 0.3248, 0.6467, 0.7491], ["O", "2i", 0.1185, 0.6806, 0.8744], ["O", "2i", 0.2553, 0.7889, 0.5809], ["O", "2i", 0.2994, 0.3307, 0.6368], ["O", "2i", 0.3618, 0.2361, 0.0973], ["F", "2i", 0.0904, 0.9262, 0.2528]], "relaxed_in": "r²SCAN", "starting_structure": "a calculated one from the Materials Project"}, "values": {"filled_shells": {"Al 3p": {"electrons_per_atom": 0.7, "centre_eV": -5.59, "lower_mark_eV": -8.0, "upper_mark_eV": -2.5}, "P 3p": {"electrons_per_atom": 1.1, "centre_eV": -5.24, "lower_mark_eV": -6.7, "upper_mark_eV": -2.7}, "O 2p": {"electrons_per_atom": 5.1, "centre_eV": -2.81, "lower_mark_eV": -6.7, "upper_mark_eV": -0.5}, "F 2p": {"electrons_per_atom": 5.7, "centre_eV": -4.68, "lower_mark_eV": -6.7, "upper_mark_eV": -2.7}}, "shares_within_0.3_eV_of_the_valence_band_top_percent": {"O 2p": 98, "F 2p": 1, "the rest": 1}, "shares_within_0.3_eV_of_the_conduction_band_bottom_percent": {"O 2p": 2, "Al 3p": 2, "the rest": 96}, "shares_of_the_highest_filled_state_percent": {"O 2p": 97, "F 2p": 2, "the rest": 1}, "shares_of_the_lowest_empty_state_percent": {"O 2p": 1, "the rest": 99}}, "ground_state": {"method": "r²SCAN", "program": "our DFT code", "energy_above_hull_meV_per_atom": 0, "magnetic_order": "none"}, "notes_on_the_results": {"notes": ["The rest of the states lies in shells that aren't named, such as most elements' outer s, or in no orbital, as between the atoms. At the conduction-band bottom it is so large that the named shells are a poor description. Most metals' empty p shells aren't projected on, so their neighbours' counts and shares take in part of that weight."]}, "run_times": {"this_property": ["Our DFT code, r²SCAN single point with density of states (16 atoms, 144 k-points, 1,296-point k-mesh for the density of states): 60 s on 16 vCPUs (Intel Xeon)."]}}